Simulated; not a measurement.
{"formula": "Mn4ZnInC2", "space_group": "P-6m2", "property": "plasma frequency and Fermi velocity", "method": {"name": "r²SCAN", "program": "The DFT code and BoltzTraP2 26.3.1", "known_error": "In our tests on 28 metals, its plasma frequencies missed the measured ones by 13% in the median and were mostly too high, most of all in the magnets Fe and FeSn, at 1.7 and 2.6 times the measured."}, "notes": ["BoltzTraP2 interpolated the bands from 236 irreducible k-points. The sums over the Fermi surface are at 300 K, without spin–orbit coupling. The plasma frequency is Drude's, unscreened. All electrons are taken to have one mean free path λ, which isn't calculated. Correlations that make electrons heavier are left out.", "These are the figures of the magnetic order that is given, and can change much with that order.", "The remaining notes are on the crystal's structure and ground state.", "r²SCAN can give a metal moments that are too large, or that the real one lacks, and can choose the wrong order."], "structure": {"cell": {"a": 2.95, "c": 12.952}, "sites": [["Mn", "2g", 0, 0, 0.3223], ["Mn", "2h", "1/3", "2/3", 0.1618], ["Zn", "1a", 0, 0, 0], ["In", "1d", "1/3", "2/3", 0.5], ["C", "2i", "2/3", "1/3", 0.2417]], "relaxed_in": "r²SCAN", "starting_structure": "a calculated one from the Open Quantum Materials Database"}, "values": {"plasma_frequency_eV": 2.52, "rms_fermi_velocity_1e5_m_per_s": 3.33, "resistivity_times_mean_free_path_1e-16_ohm_m2": 27.1, "lowest_plasma_frequency_eV": 2.5, "highest_plasma_frequency_eV": 2.55, "resistivity_times_mean_free_path_along_best_axis_1e-16_ohm_m2": 26.0, "resistivity_times_mean_free_path_along_worst_axis_1e-16_ohm_m2": 29.7}, "ground_state": {"method": "r²SCAN", "program": "dft", "energy_above_hull_meV_per_atom": 39, "magnetic_order": "antiferromagnetic"}, "notes_on_the_results": {"notes": ["The plasma frequency is 2.50 eV in the ab plane and 2.55 along c, with a root mean square of 2.52. On their own k-mesh, these sums have 0.27 states per eV and atom at the Fermi level.", "The resistivity times λ is 26.0 × 10⁻¹⁶ Ω m² in the ab plane and 29.7 along c, with a harmonic mean of 27.1."]}, "run_times": {"this_property": ["r²SCAN single point with band energies, 3 runs (8 atoms, 1,156 k-points, spin-polarised): from 15 s (bands at 111 k-points) to 28 s (bands at 320 k-points) on 16 vCPUs (AMD EPYC), summing to 65 s.", "BoltzTraP2, band interpolation and Boltzmann transport, 2 runs (8 atoms, 8 bands): 4 s (111 irreducible k-points) and 5 s (236 irreducible k-points) on 4 vCPUs (AMD EPYC).", "Together these used 18 vCPU-minutes."]}}